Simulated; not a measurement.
{"formula": "SrPt3Ge", "space_group": "I4mm", "property": "relaxed structure and formation energy", "method": {"name": "r²SCAN", "program": "our DFT code", "known_error": "On alloys and other crystals with few anions or none in our tests, it missed measured formation enthalpies by 0.05 eV per atom and volumes by 1.5% on average. Its competing phases and elements may have used any of our builds. Put on one zero, their energies agreed within 0.13 meV per atom in nine of ten, but about one magnetic run in fifty ended in another state."}, "notes": ["A learned potential took the relaxation's first steps, and DFT finished it. No distortion of lower symmetry was looked for, except any that an order of spins or orbitals brings, so the crystal may be unstable against one.", "The values with spin–orbit coupling rest on a further run, with no atom moved. All the others leave it out. In our tests on six compounds, our DFT code and VASP differed by 0.01 eV per atom on average in the coupling's effect on the formation energy.", "The hull is built from a list of measured and predicted phases of these elements, in the same method. Most of those were relaxed by a learned potential and then loosely by DFT, which in a few left the potential's cell as it was.", "In our tests the cohesive energies of 22 transition metals missed by 0.4 eV per atom on average, and a compound carries its elements' errors in proportion.", "The states at the Fermi level are averaged over about 0.1 eV.", "A label such as Pt1 counts that element's sites, in the structure's order.", "The formation energy is relative to fcc Sr (ferromagnetic in r²SCAN, unlike the real metal; the moments lower that metal by about 8 meV per Sr atom), fcc Pt and diamond Ge."], "structure": {"cell": {"a": 4.175, "c": 11.072}, "sites": [["Sr", "2a", 0, 0, 0], ["Pt", "2a", 0, 0, 0.4195], ["Pt", "4b", 0, 0.5, 0.2518], ["Ge", "2a", 0, 0, 0.633]], "relaxed_in": "r²SCAN", "before_relaxation": {"source": "a calculated one from the Alexandria database", "space_group": "I4mm", "cell": {"a": 4.213, "c": 11.164}, "sites": [["Sr", "2a", 0, 0, 0], ["Pt", "2a", 0, 0, 0.4198], ["Pt", "4b", 0, 0.5, 0.2531], ["Ge", "2a", 0, 0, 0.6337]]}}, "values": {"formation_energy_eV_per_atom": -0.811, "energy_above_hull_meV_per_atom": 14, "cohesive_energy_eV_per_atom": 5.35, "band_gap_eV": 0.0, "states_at_fermi_level_per_eV_per_atom": 0.27, "unenhanced_sommerfeld_coefficient_mJ_per_K2_per_mol_of_atoms": 0.63, "density_g_per_cm3": 12.83, "volume_Å3_per_atom": 19.3, "magnetic_order": "none", "formation_energy_with_spin_orbit_eV_per_atom": -0.771, "band_gap_with_spin_orbit_eV": 0.0, "states_at_fermi_level_with_spin_orbit_per_eV_per_atom": 0.25, "dimensions_of_bonding": 3, "is_polar": true, "nearest_neighbours_Å": {"Pt–Ge": 2.36, "Sr–Pt": 3.08}, "neighbours": {"Sr": "12 Pt (4 at 3.08, 4 at 3.45 and 4 at 3.48 Å) and 4 Ge at 3.30 Å", "Pt1": "1 Ge at 2.36 Å, 4 Pt at 2.79 Å and 4 Sr at 3.08 Å", "Pt2": "2 Ge at 2.47 Å (116° apart), 6 Pt (2 at 2.79 and 4 at 2.95 Å) and 4 Sr (2 at 3.45 and 2 at 3.48 Å)", "Ge": "5 Pt (1 at 2.36 and 4 at 2.47 Å) and 4 Sr at 3.30 Å"}, "lowest_mixture_of_other_formulas": [{"formula": "SrPt5Ge2", "space_group": "Immm", "share_of_atoms": 0.457, "formation_energy_eV_per_atom": -0.67, "structure_is_from": "Alexandria"}, {"formula": "Sr2Pt5Ge3", "space_group": "Ibam", "share_of_atoms": 0.286, "formation_energy_eV_per_atom": -0.825, "structure_is_from": "Alexandria"}, {"formula": "SrPt2", "space_group": "Fd-3m", "share_of_atoms": 0.257, "formation_energy_eV_per_atom": -0.946, "structure_is_from": "the Materials Project"}], "energy_above_that_mixture_meV_per_atom": -26}, "notes_on_the_results": {"notes": ["The crystal lies 14 meV per atom above another structure of this formula, one built by analogy with a form of SrPt₃P, in space group Cmcm. That structure has a formation energy of −0.825 eV per atom and 19.3 Å³ per atom, and is listed with 10 atoms in its primitive cell. On its own mesh of k-points, that structure's gap is zero in r²SCAN.", "The relaxed crystal is itself among the listed phases, one from Alexandria.", "No lower state came from starting with parallel spins.", "Its electrons could fill whole bands, but these overlap the next by at least 0.85 eV."]}, "run_times": {"relaxation_and_ground_state": ["The learned potential PET-MAD, first guess at the structure, which DFT may not use (5 atoms): 13 s on 4 vCPUs (Intel Xeon).", "Our DFT code, r²SCAN single point, 5 runs (5 atoms): from 7 s (400 k-points, light settings) to 16 s (864 k-points) on 4 vCPUs (AMD EPYC), summing to 54 s.", "Our DFT code, r²SCAN relaxation, 2 runs (5 atoms): 14 s (400 k-points, 5 steps) and 24 s (864 k-points, 4 steps) on 4 vCPUs (AMD EPYC).", "Our DFT code, r²SCAN single point with band energies (5 atoms, 512 k-points, bands at 187 k-points): 20 s on 4 vCPUs (AMD EPYC).", "Our DFT code, r²SCAN single point with density of states (5 atoms, 243 k-points, 1,944-point k-mesh for the density of states): 15 s on 4 vCPUs (AMD EPYC).", "Our DFT code, r²SCAN+SOC single point with density of states (5 atoms, 243 k-points, 1,944-point k-mesh for the density of states): 15 s on 16 vCPUs (AMD EPYC).", "Together these used 13 vCPU-minutes."]}}